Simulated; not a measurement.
{"formula": "LaNiSi3", "space_group": "I4mm", "property": "Bader charges", "method": {"name": "r²SCAN, with Bader's analysis of the density", "program": "our DFT code", "known_error": "In our tests on over 100 crystals, our DFT code's and VASP's mean charges of an element differed by 0.01 e in the median, and by about 0.3 e at most, in perchlorates, where our DFT code's match a calculation with all the electrons."}, "notes": ["Sites are numbered by element in the order of the structure's list, and are given only where an element's atoms differ by 0.05 e or more.", "A Bader charge is not an oxidation state: in a salt it's usually smaller, and in an alloy it also counts how the atoms share the space.", "Our own script averages the atoms' charges, and gives any maximum of the density on a bond between two like atoms of a non-metal or metalloid to those atoms.", "Electrons between the atoms, as in an electride, count as an atom's unless the density has a maximum there."], "caution": "The crystal's structure or ground state is in some doubt; see the notes after the results.", "values": {"mean_charges_e": {"La": 1.5, "Ni": -0.74, "Si": -0.25}, "charges_of_unlike_sites_e": {"Si1": -0.49, "Si2": -0.13}, "mean_basin_volumes_Å3": {"La": 19.9, "Ni": 14.8, "Si": 16.7}}, "structure": {"cell": {"a": 4.224, "c": 9.497}, "sites": [["La", "2a", 0, 0, 0], ["Ni", "2a", 0, 0, 0.3469], ["Si", "2a", 0, 0, 0.5934], ["Si", "4b", 0, 0.5, 0.2437]], "relaxed_in": "r²SCAN", "starting_structure": "a calculated one from the Open Quantum Materials Database"}, "ground_state": {"method": "r²SCAN", "program": "our DFT code", "energy_above_hull_meV_per_atom": 1, "magnetic_order": "none"}, "notes_on_the_results": {"notes": ["The remaining notes are on the crystal's structure and ground state.", "Learned potentials relaxed some other structures of this formula and put them higher, and DFT didn't calculate them, so one may still be lower."]}, "run_times": {"this_property": ["Our DFT code, r²SCAN single point with Bader charges (5 atoms, 1,152 k-points): 16 s on 4 vCPUs (AMD EPYC)."]}}